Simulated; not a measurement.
{"material": "A free film of anatase (I4₁/amd) TiO2 with (101) faces, 6 layers of cations thick, in a 2×1 cell, at its crystal's own lattice, bare, doped with 1 × (2 Sc for Ti and 1 O vacancy) in the cell", "series": ["A free film of anatase (I4₁/amd) TiO2 with (101) faces, 6 layers of cations thick, in a 2×1 cell, at its crystal's own lattice, bare, doped with 1 × (a dopant's neutral group) in the cell. What changes is the dopant.", "A free film of TiO2, 6 layers of cations thick, with 4 in each, at its crystal's own lattice, doped with 1 × (2 Sc for Ti and 1 O vacancy) in the cell. What changes is the phase and its face."], "method": "Plane-wave PAW DFT in VASP 6.6.1, with static nuclei and a 600 eV cutoff, on a neutral periodic film of Ti22Sc2O47 with 14 Å of vacuum and a dipole correction. It was cut from the crystal's r²SCAN+rVV10 structure (indexed on a cell of 3.775, 3.775 and 9.530 Å at 90.0°, 90.0° and 90.0°), with a face of 7.549 × 5.462 Å at 69.8°. Energies are on a 1×3 k-mesh that is shifted off Γ. Levels are on a 2×2 one with Γ, which can miss a band's edge, and so are HSE06's energies, as differences from r²SCAN+rVV10's. One-shot HSE06 is HSE06's energy and levels on r²SCAN+rVV10's orbitals, without self-consistency. There is no vibrational energy, substrate or electrode. The cell has 24 cation sites, 4 in each layer, so the dopants aren't dilute. At each depth the learned potential PET-MAD, with an electrostatic term of ours, searched their sites and surroundings, from the undoped film's r²SCAN+rVV10 structure. The dopants stay in the named layers of cations, or for an anion beside them, and anything that only balances their charge may lie about a layer further. The middle is only 2 layers under a face's, so it isn't the bulk. It is both central layers, which dopants may share, so the sign of the vacuum's step there can depend on which the search took. r²SCAN+rVV10 relaxed the lowest few, with every atom free and steps from PET-MAD, and the other functionals' values are single points on the lowest that keeps the phase, or failing that the lowest. For the solution energy the undoped film takes up 2 cations of bixbyite Sc2O3 and gives off 2 cations of rutile TiO2. By our own mark, a doped film keeps its phase if the bonds of the half of its cations that lie furthest from the dopants are, as vectors, within 0.16 Å of the undoped film's on average.", "known_errors": ["r²SCAN+rVV10's segregation energies, against 4 estimated from annealed surfaces (Y in ZrO2 and Al2O3, Ca in MgO and Mg in Al2O3): 143% off on average (our mark is 50%), and 3 are too large in size; 4 of 4 have the right sign. This missed our marks. Their trends across dopants, and the solution energies, are unchecked.", "The crystals' ionisation energies in HSE06, one-shot or self-consistent, against 9 from photoemission on oxides and GaN: 7% off on average (our mark is 10%), and 3 are too large in size; the changes between them are 71% off (mark 50%), and 24 of 27 go the right way. This missed our marks.", "A search with twice the effort, from another seed, found a lower form, by over 0.05 eV a cell, in 3 of 35 of the dopants' depths that keep their phase. The largest gain was 1.05 eV a cell, or 70% of their mean solution energy.", "In PBEsol, Quantum ESPRESSO's energies for each area differ from VASP's by 1.1% on average, in 82 of our bare films.", "On average over the 83 of our bare TiO2 films that had both, one-shot HSE06 differs from self-consistent HSE06 by 1.2% in the energy for each area, -0.04 eV (-0.4%) in the ionisation energy and +0.40 eV (+10.1%) in the gap.", "All these functionals put the anatase, brookite and α-PbO₂-type crystals under rutile, but calorimetry has the first two 27 and 7 meV per cation over it (Ranade et al., 2002), so comparisons of TiO2's phases are biased against rutile.", "A dopant's own empty level may be further off. One-shot gaps are wider than self-consistent ones by 10% in TiO2, 32% in CeO2, and within 5% of them in our other compounds that had both.", "A doped film often has several nearly tied forms, and which is lowest can change the vacuum's step by 1 eV, or as much as its whole size."], "thickness_at_the_crystal's_density_nm": 2.11, "segregation_energy_eV_per_Sc": {"about": "The film's energy with the dopants there, over that with them in its middle.", "in the top layer": {"r²SCAN+rVV10": -0.116, "r²SCAN": 0.008, "PBEsol": 0.018, "LDA": -0.2, "one-shot HSE06": 0.106, "methods_agree_on_the_sign": "no"}, "in the second layer": {"r²SCAN+rVV10": 0.031, "r²SCAN": 0.091, "PBEsol": 0.087, "LDA": -0.007, "one-shot HSE06": 0.148, "methods_agree_on_the_sign": "too close to tell"}}, "about_the_edges": "Against the vacuum beside each face. The film's own edges are its last filled and first empty levels, wherever in the film they lie.", "the_undoped_film's_own_edges_eV": {"r²SCAN+rVV10": {"top": {"ionisation_energy": 7.69, "electron_affinity": 5.09}, "bottom": {"ionisation_energy": 7.7, "electron_affinity": 5.1}, "gap": 2.6}, "one-shot HSE06": {"top": {"ionisation_energy": 8.38, "electron_affinity": 4.27}, "bottom": {"ionisation_energy": 8.39, "electron_affinity": 4.28}, "gap": 4.11}}, "about_the_sites": "Coordinations are Hoppe's effective ones, with their weighted bond lengths, and charges are Bader's. A vacancy's place is the undoped film's O site that is left over when the others are paired with the doped film's anions. Those often move so that two or more sites share the vacancy, and another of them, a few Å away, could then as well have been given.", "with_the_dopants": {"in the top layer": {"search": "PET-MAD relaxed 802 starts, of which 0 left the phase, and r²SCAN+rVV10 relaxed 3. Of PET-MAD's starts, 6 came from the forms that like dopants or hosts take. The others ended +0.04 and +0.22 eV from this one.", "r²SCAN+rVV10_change_in_the_bonds_far_from_them_A": 0.01, "that_change_in_each_layer_from_the_top_A": [0.44, 0.14, 0.06, 0.03, 0.01, 0.01], "solution_energy_eV_per_Sc": {"r²SCAN+rVV10": 0.879, "r²SCAN": 0.883, "PBEsol": 0.853, "LDA": 0.823, "one-shot HSE06": 0.879, "methods_agree_on_the_sign": "yes"}, "change_from_the_undoped_film_in_the_top's_vacuum_over_the_bottom's_eV": {"r²SCAN+rVV10": -0.65, "r²SCAN": -0.65, "PBEsol": -0.63, "LDA": -0.63}, "the_film's_own_edges_eV": {"r²SCAN+rVV10": {"top": {"ionisation_energy": 6.99, "electron_affinity": 4.4}, "bottom": {"ionisation_energy": 7.64, "electron_affinity": 5.05}, "gap": 2.59}, "one-shot HSE06": {"top": {"ionisation_energy": 7.72, "electron_affinity": 3.58}, "bottom": {"ionisation_energy": 8.37, "electron_affinity": 4.24}, "gap": 4.13}}, "r²SCAN+rVV10_sites": [{"what": "Sc", "depth_under_the_top_layer_A": 0.18, "coordination": 5.8, "bond_A": 2.074, "bader_charge_e": 2.08}, {"what": "Sc", "depth_under_the_top_layer_A": -0.37, "distances_to_those_before_A": [3.04], "coordination": 4.0, "bond_A": 1.974, "bader_charge_e": 2.04}, {"what": "O vacancy", "depth_under_the_top_layer_A": -1.13, "distances_to_those_before_A": [4.12, 1.8]}]}, "in the second layer": {"search": "PET-MAD relaxed 802 starts, of which 0 left the phase, and r²SCAN+rVV10 relaxed 3. Of PET-MAD's starts, 6 came from the forms that like dopants or hosts take. The others ended +0.11 and +0.36 eV from this one.", "r²SCAN+rVV10_change_in_the_bonds_far_from_them_A": 0.03, "that_change_in_each_layer_from_the_top_A": [0.34, 0.43, 0.11, 0.05, 0.02, 0.01], "solution_energy_eV_per_Sc": {"r²SCAN+rVV10": 1.026, "r²SCAN": 0.966, "PBEsol": 0.921, "LDA": 1.016, "one-shot HSE06": 0.922, "methods_agree_on_the_sign": "yes"}, "change_from_the_undoped_film_in_the_top's_vacuum_over_the_bottom's_eV": {"r²SCAN+rVV10": -0.53, "r²SCAN": -0.53, "PBEsol": -0.46, "LDA": -0.46}, "the_film's_own_edges_eV": {"r²SCAN+rVV10": {"top": {"ionisation_energy": 7.15, "electron_affinity": 4.51}, "bottom": {"ionisation_energy": 7.68, "electron_affinity": 5.04}, "gap": 2.64}, "one-shot HSE06": {"top": {"ionisation_energy": 7.84, "electron_affinity": 3.64}, "bottom": {"ionisation_energy": 8.38, "electron_affinity": 4.18}, "gap": 4.2}}, "r²SCAN+rVV10_sites": [{"what": "Sc", "depth_under_the_top_layer_A": 4.07, "coordination": 6.0, "bond_A": 2.074, "bader_charge_e": 2.1}, {"what": "Sc", "depth_under_the_top_layer_A": 3.27, "distances_to_those_before_A": [3.06], "coordination": 4.9, "bond_A": 2.02, "bader_charge_e": 2.08}, {"what": "O vacancy", "depth_under_the_top_layer_A": 2.55, "distances_to_those_before_A": [4.19, 1.9]}]}, "in the middle": {"search": "PET-MAD relaxed 910 starts, of which 3 left the phase, and r²SCAN+rVV10 relaxed 3. Of PET-MAD's starts, 6 came from the forms that like dopants or hosts take. The others ended +0.02 and +0.03 eV from this one.", "r²SCAN+rVV10_change_in_the_bonds_far_from_them_A": 0.04, "that_change_in_each_layer_from_the_top_A": [0.06, 0.28, 0.48, 0.26, 0.06, 0.02], "solution_energy_eV_per_Sc": {"r²SCAN+rVV10": 0.995, "r²SCAN": 0.875, "PBEsol": 0.834, "LDA": 1.023, "one-shot HSE06": 0.773, "methods_agree_on_the_sign": "yes"}, "change_from_the_undoped_film_in_the_top's_vacuum_over_the_bottom's_eV": {"r²SCAN+rVV10": -0.26, "r²SCAN": -0.26, "PBEsol": -0.2, "LDA": -0.2}, "the_film's_own_edges_eV": {"r²SCAN+rVV10": {"top": {"ionisation_energy": 7.5, "electron_affinity": 4.72}, "bottom": {"ionisation_energy": 7.77, "electron_affinity": 4.99}, "gap": 2.78}, "one-shot HSE06": {"top": {"ionisation_energy": 8.19, "electron_affinity": 3.87}, "bottom": {"ionisation_energy": 8.46, "electron_affinity": 4.14}, "gap": 4.32}}, "r²SCAN+rVV10_sites": [{"what": "Sc", "depth_under_the_top_layer_A": 10.47, "coordination": 6.0, "bond_A": 2.081, "bader_charge_e": 2.11}, {"what": "Sc", "depth_under_the_top_layer_A": 6.76, "distances_to_those_before_A": [3.93], "coordination": 5.9, "bond_A": 2.066, "bader_charge_e": 2.11}, {"what": "O vacancy", "depth_under_the_top_layer_A": 6.17, "distances_to_those_before_A": [5.73, 3.87]}]}}, "r²SCAN+rVV10_structure_with_the_dopants_in_the_top_layer": {"cell_A": [[7.549, 0.0, 0.0], [1.887, 5.125, 0.0], [0.0, 0.0, 34.1]], "fractional_positions": {"O": "0.6800 0.2670 0.7942; 0.5359 0.8789 0.7761; 0.0226 0.8985 0.7701; 0.8751 0.5760 0.7544; 0.3380 0.6043 0.7465; 0.2024 0.2172 0.7211; 0.7082 0.1449 0.7195; 0.6063 0.6077 0.6861; 0.0751 0.6376 0.6836; 0.4517 0.1876 0.6602; 0.9520 0.1880 0.6595; 0.2740 0.9019 0.6437; 0.7713 0.9035 0.6399; 0.6298 0.4664 0.6169; 0.1342 0.4701 0.6166; 0.5212 0.8889 0.5825; 0.0309 0.8925 0.5813; 0.8839 0.4589 0.5567; 0.3846 0.4579 0.5562; 0.7066 0.1690 0.5399; 0.2053 0.1738 0.5387; 0.5651 0.7398 0.5136; 0.0625 0.7410 0.5132; 0.4586 0.1644 0.4796; 0.9565 0.1657 0.4792; 0.3154 0.7349 0.4535; 0.8150 0.7352 0.4531; 0.1374 0.4461 0.4367; 0.6374 0.4462 0.4366; 0.4940 0.0189 0.4105; 0.9946 0.0189 0.4103; 0.3874 0.4459 0.3771; 0.8876 0.4459 0.3769; 0.7441 0.0193 0.3504; 0.2442 0.0194 0.3504; 0.5671 0.7280 0.3343; 0.0669 0.7281 0.3342; 0.4223 0.3075 0.3072; 0.9221 0.3076 0.3071; 0.3128 0.7458 0.2753; 0.8125 0.7460 0.2752; 0.1713 0.3115 0.2470; 0.6713 0.3115 0.2469; 0.4921 0.0283 0.2248; 0.9921 0.0284 0.2248; 0.3451 0.6163 0.2058; 0.8452 0.6163 0.2058", "Ti": "0.7512 0.9788 0.7676; 0.0994 0.5815 0.7352; 0.6824 0.2617 0.6658; 0.1875 0.2578 0.6629; 0.5475 0.8152 0.6399; 0.0347 0.8402 0.6355; 0.6146 0.5326 0.5612; 0.1177 0.5288 0.5597; 0.4764 0.0927 0.5362; 0.9721 0.1016 0.5344; 0.5468 0.8081 0.4573; 0.0476 0.8060 0.4567; 0.4072 0.3690 0.4335; 0.9053 0.3720 0.4328; 0.4761 0.0916 0.3533; 0.9766 0.0907 0.3530; 0.3371 0.6482 0.3319; 0.8364 0.6494 0.3316; 0.4026 0.3864 0.2474; 0.9027 0.3861 0.2473; 0.2672 0.9283 0.2311; 0.7670 0.9285 0.2310", "Sc": "0.2636 0.9658 0.7649; 0.6270 0.5153 0.7487"}}, "run_times": ["a crystal's r²SCAN+rVV10 relaxation in VASP, with steps from PET-MAD, 2 runs (6 atoms): 218 to 370 s each on 8 vCPUs (AMD EPYC, Intel Xeon).", "a search of the faces with the learned potential PET-MAD, 4 runs (36 to 72 atoms): 168 to 471 s each on 16 vCPUs (AMD EPYC, Intel Xeon).", "a film's r²SCAN+rVV10 relaxation in VASP, with steps from PET-MAD (36 atoms): 1,035 s on 16 vCPUs (AMD EPYC).", "a film's r²SCAN+rVV10 relaxation in VASP, with steps from PET-MAD, 11 runs (71 to 72 atoms): 483 to 2,327 s each on 32 vCPUs (AMD EPYC, Intel Xeon).", "a search of the dopants' sites with the learned potential PET-MAD, 12 runs (71 atoms): 206 to 575 s each on 32 vCPUs (AMD EPYC, Intel Xeon).", "a search of the dopants' sites with the learned potential PET-MAD, 6 runs (71 atoms): 28 to 144 s each on 8 vCPUs (AMD EPYC, Intel Xeon).", "a film's single points in VASP, in r²SCAN+rVV10, r²SCAN, PBEsol and the LDA, with Bader's charges by critic2, 4 runs (71 to 72 atoms): 1,249 to 2,051 s each on 32 vCPUs (AMD EPYC, Intel Xeon).", "a film's one-shot HSE06 single point in VASP, after one in r²SCAN+rVV10, 3 runs (71 atoms): 2,168 to 3,059 s each on 16 vCPUs (AMD EPYC).", "a film's one-shot HSE06 single point in VASP, after one in r²SCAN+rVV10 (72 atoms): 1,336 s on 32 vCPUs (AMD EPYC).", "a crystal's single points in VASP, in r²SCAN+rVV10, r²SCAN, PBEsol and the LDA, with Bader's charges by critic2, 2 runs (6 to 12 atoms): 170 to 192 s each on 8 vCPUs (AMD EPYC).", "a crystal's one-shot HSE06 single point in VASP, after one in r²SCAN+rVV10, 2 runs (6 to 12 atoms): 230 to 351 s each on 8 vCPUs (AMD EPYC, Intel Xeon).", "a crystal's r²SCAN+rVV10 relaxation in VASP, with steps from PET-MAD (40 atoms): 2,091 s on 16 vCPUs (AMD EPYC).", "a crystal's single points in VASP, in r²SCAN+rVV10, r²SCAN, PBEsol and the LDA, with Bader's charges by critic2 (40 atoms): 1,396 s on 16 vCPUs (AMD EPYC).", "a crystal's one-shot HSE06 single point in VASP, after one in r²SCAN+rVV10 (40 atoms): 729 s on 16 vCPUs (AMD EPYC)."]}